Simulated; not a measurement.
{"formula": "GdRh2Si2", "space_group": "I4/mmm", "property": "core-level shift in X-ray photoemission", "of": {"line": "Si 2p", "reference": "silicon, in space group 227"}, "method": {"name": "r²SCAN without spin–orbit coupling, with a core electron lifted to the Fermi level on one atom in a supercell of 40 atoms, and the valence electrons relaxed (ΔSCF). Our own script subtracts the reference crystal's result", "program": "VASP 6.6.1, with our DFT code and pydefect 0.10.1 for a charged supercell's images", "known_error": "Our only tests on magnets were ten lines of Fe, Co, Ni, NiO, Co₃Sn₂S₂, CuBi₂O₄ and VN (to which r²SCAN gives moments), of which divalent Cu's lay 1.5 eV below the measured one, and the others from 0.7 below to 0.4 above, while in ionic oxides without moments most lines were about 1 eV too high."}, "notes": ["The spins were started in the crystal's antiferromagnetic order. The reference, silicon, is calculated with no moments allowed, so any shift includes what the moments themselves do.", "The f states of Gd are treated as ordinary bands, without spin–orbit coupling or a correction for their correlation. If they lie at the Fermi level, both the hole's screening and the energy, which is counted from there, are less sure than usual.", "The reference is counted from its valence band's top, so the shift is higher than it would be from its Fermi level, by up to its gap. The reference's hole is corrected for its periodic images, and that is subtracted with it.", "A positive shift is a higher binding energy than the reference's. The initial-state part is from the level's depth in the ground state, and the screening part is positive where the hole is screened less well than in the reference. Satellites, vibrations and surfaces are left out.", "The level's depth is from the crystal's own cell, and the screening part from two runs of the supercell with the same settings, with the hole and without. There the hole's atom is a species of its own, and the others may have softer PAW files.", "The reference was calculated at its measured structure.", "The remaining notes are on the crystal's structure and ground state.", "r²SCAN can choose the wrong magnetic order in a metal."], "values": {"binding_energy_from_the_fermi_level_eV": 98.95, "binding_energy_shift_eV": 0.16, "initial_state_part_eV": 0.41, "screening_part_eV": -0.26, "counted_from": "the Fermi level", "reference_counted_from": "the valence band's top"}, "structure": {"cell": {"a": 4.049, "c": 10.022}, "sites": [["Gd", "2a", 0, 0, 0], ["Rh", "4d", 0, 0.5, 0.25], ["Si", "4e", 0, 0, 0.3765]], "relaxed_in": "r²SCAN", "starting_structure": "a calculated one from the Materials Project"}, "ground_state": {"method": "r²SCAN", "program": "our DFT code", "energy_above_hull_meV_per_atom": 0, "magnetic_order": "antiferromagnetic"}, "run_times": {"this_property": ["Our DFT code, r²SCAN DFPT permittivity and Born charges with their ground state (2 atoms, 9×9×9 k-mesh, further k-points of its own for the field's response): 3 s on 4 vCPUs (AMD EPYC).", "pydefect, image-charge correction: 2 s on 4 vCPUs (AMD EPYC).", "Its runs, timed or not, include those on its reference."]}}